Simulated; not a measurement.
{"formula": "Y2Mg3Cu4", "space_group": "C2/m", "property": "optical response and colour of a metal", "method": {"name": "r²SCAN", "program": "dft", "known_error": "In our tests on 21 metals, its reflectance near 633 nm missed the measured one by 4 percentage points in the median, but by 19 to 28 in copper, TiN and AuAl₂, and in an earlier test by 38 in VN."}, "notes": ["The spectrum is that of independent particles, without local fields or spin–orbit coupling. The free electrons' damping isn't calculated, but taken as 0.1 eV. The transitions between bands are smeared by 0.1 eV, and their lifetimes, which would smooth peaks and dips, are left out.", "A reflectance is a flat surface's at normal incidence, and the colour is that of its mirror reflection in daylight. They and ε are means over polarisations. The film is free-standing and has that mean ε, and the sunlight is AM1.5G. The sphere is far smaller than the wavelength, and a value for a range is a mean over photon energy.", "r²SCAN puts the filled d bands of Cu too high, so any transitions from them begin too low, in a true metal by some tenths of an eV.", "The lowest plasmon is taken as the first energy at which ε₁ rises through zero with an ε₂ under 2, or under 5 if that zero is sharp. The strongest peak of energy loss can lie far higher. Over 8 eV ε₁ often grazes zero, so the plasmon can be many eV wide, and another zero could have counted. Its energy hasn't been tested against measurement."], "structure": {"cell": {"a": 14.992, "b": 4.362, "c": 5.352, "beta": 100.47}, "sites": [["Y", "4i", 0.334, 0, 0.9062], ["Mg", "2a", 0, 0, 0], ["Mg", "4i", 0.1079, 0, 0.5642], ["Cu", "4i", 0.2644, 0, 0.3802], ["Cu", "4i", 0.4979, 0, 0.281]], "relaxed_in": "r²SCAN", "starting_structure": "a calculated one from the Alexandria database"}, "values": {"unscreened_plasma_energy_of_free_electrons_eV": 4.12, "least_unscreened_plasma_energy_over_polarisations_eV": 3.57, "polarisation_of_plasmon_and_onset": "in the direction in which the crystal conducts best", "lowest_plasmon_eV": 12.29, "interband_onset_eV": null, "reflectance_percent": {"450 nm": 54, "550 nm": 62, "633 nm": 67, "650 nm": 68}, "permittivity_at_633_nm": {"ε1": -11, "ε2": 15}, "interband_ε2": {"0.5 eV": 91, "0.75 eV": 53, "1 eV": 36, "1.25 eV": 27, "1.5 eV": 24, "2 eV": 14, "3 eV": 8.8, "5 eV": 5.1}, "plasmonic_quality_−ε1/ε2_at_633_nm": 0.76, "colour_CIELAB": {"L*": 83, "a*": 1, "b*": 7, "C*": 7}, "sunlight_absorbed_by_an_opaque_piece_percent": 33, "daylight_through_a_10_nm_film_percent": 32, "width_of_hyperbolic_range_eV": 0.0, "absorption_of_a_small_sphere_in_water_um2_per_um3": {"400 to 700 nm": 23, "700 to 1350 nm": 4.7}, "mean_interband_ε2_from_800_to_2500_nm": 41}, "ground_state": {"method": "r²SCAN", "program": "dft", "energy_above_hull_meV_per_atom": 57, "magnetic_order": "none"}, "notes_on_the_results": {"notes": ["The free electrons' plasma energy is 4.12 eV (4.8 along b, 3.9 at 35° from a and 3.6 at 45° from c). The plasmon is given for light polarised in the direction in which the crystal conducts best. That polarisation's ε₁ first rises through zero at 3.39 eV, but with an ε₂ of 6.1 that is too damped to count as a plasmon. The lowest zero that is sharp, or has little loss, is the plasmon at 12.29 eV.", "For light polarised in the direction in which the crystal conducts best, the ε₂ of the transitions between bands is already over 1 at 0.3 eV, the lowest energy that is looked at, so no onset is given. A clear window, in which it stays under 1 just above the plasmon, is looked for only where the plasmon lies under 5 eV.", "At 633 nm, depending on the polarisation, the reflectance runs from 66 to 70%, a contrast of 4 points.", "The absorption of a small sphere of it in water has no strong, clear peak between 0.5 and 5 eV, but rises to 103 μm² per μm³ by 5 eV. The sphere's plasmon needs ε₁ near −3.5 and a small ε₂.", "From 3.40 eV to 3.97 eV, ε₁ is negative for one polarisation and positive for another. But to count as hyperbolic it has to be larger in size than ε₂ in both, and no such range is 0.05 eV wide. Within that stretch it comes nearest at 3.56 eV, where ε is −5.8 + 6.8i at 10° from c and 0.89 + 7.1i along b."]}, "run_times": {"this_property": ["r²SCAN single point with independent-particle optics (9 atoms, 360 k-points, 180-point k-mesh for the optics, 127 bands, k·p interpolation between the k-points): 2.5 min on 4 vCPUs (AMD EPYC)."]}}